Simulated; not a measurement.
{"formula": "KAu5", "space_group": "P6/mmm", "property": "electric field gradients and quadrupole couplings", "method": {"name": "r²SCAN", "program": "dft", "known_error": "These runs use's own PAW data, which differ from the ground state's."}, "notes": ["The gradients are for atoms at rest. Vzz is the tensor's principal value of largest size. A coupling is the size of eQVzz/h, for the isotope's tabulated quadrupole moment Q (Stone, IAEA, INDC(NDS)-0833, 2021). A site's number counts its element's sites in the structure's order.", "Spin–orbit coupling is left out, which can move the gradients at and beside Au. In our tests it moved some heavy elements' by next to nothing, and Bi's in Bi₂Se₃ by over half."], "caution": "Some of these results are doubtful; see the notes after them.", "structure": {"cell": {"a": 5.739, "c": 4.498}, "sites": [["K", "1a", 0, 0, 0], ["Au", "2c", "1/3", "2/3", 0], ["Au", "3g", 0.5, 0, 0.5]], "relaxed_in": "r²SCAN", "starting_structure": "a measured one from the Crystallography Open Database"}, "values": {"sites": {"K": {"Vzz_1e21_V_per_m2": 1.76, "asymmetry": 0.0, "isotope": "39K", "quadrupole_coupling_size_MHz": 2.56, "highest_NQR_line_MHz": 1.28}, "Au1": {"Vzz_1e21_V_per_m2": -24.9, "asymmetry": 0.0, "Vzz_axis": "along c", "isotope": "197Au", "quadrupole_coupling_size_MHz": 330, "highest_NQR_line_MHz": 165}, "Au2": {"Vzz_1e21_V_per_m2": 24.3, "asymmetry": 0.74, "Vzz_axis": "at right angles to c", "isotope": "197Au", "quadrupole_coupling_size_MHz": 321, "highest_NQR_line_MHz": 175}}}, "ground_state": {"method": "r²SCAN", "program": "dft", "energy_above_hull_meV_per_atom": 0, "magnetic_order": "none"}, "notes_on_the_results": {"notes": ["By Löwdin's projections in the DFT code, Au1's d orbitals hold 9.80 electrons, and dxy + dx²−y² − (dxz + dyz)/2 − dz² is +0.07, with z along the axis of Vzz; Au2's d orbitals hold 9.77 electrons, and dxy + dx²−y² − (dxz + dyz)/2 − dz² is −0.06, with z along the axis of Vzz. These counts move charge from anions to cations, so they compare only between sites with like neighbours, and to about 0.03 electron. A positive imbalance makes Vzz more positive, but uneven p orbitals, which aren't counted, often outweigh it.", "The gradient at Au1 and Au2 is less sure than the known error says. Those of linear gold(I) were 11 to 38% too small, and those of square-planar gold(III) up to 1.9 mm/s off, most of all where the measured one is near zero.", "At K, a coarser mesh of k-points may change the gradient by up to a quarter, or by 0.04 × 10²¹ V/m² where it is small."]}, "run_times": {"this_property": ["r²SCAN single point with electric field gradients (6 atoms, 3,528 k-points): 75 s on 4 vCPUs (Intel Xeon).", "r²SCAN single point with electric field gradients on a coarser k-mesh as a check (6 atoms, 1,694 k-points): 13 s on 4 vCPUs (AMD EPYC).", "r²SCAN single point (6 atoms, 891 k-points): 15 s on 4 vCPUs (AMD EPYC).", "Together these used 6.9 vCPU-minutes."]}}